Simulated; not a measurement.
{"formula": "KLiWS4", "space_group": "P2_1/m", "property": "refractive index and optical absorption", "method": {"name": "r²SCAN+rVV10 by independent particles, moved to HSE06's gap, without excitons, local fields, phonons or spin–orbit coupling", "program": "dft", "known_error": "In our tests on 54 crystals with direct gaps over 1.2 eV, it missed the refractive index measured below the gap by 3% on average, while Abbe numbers were about a quarter too high, and absorption near the edge was often only half the measured."}, "notes": ["If p, d or f levels of W form a band edge, spin–orbit coupling mixes them, which can brighten a weak or forbidden transition, though not one that parity forbids, and can shrink the spread between polarisations.", "The onsets share the error of HSE06's gap. In our tests on 150 semiconductors to which it gave 1 to 4 eV, HSE06 missed the measured gap by 0.3 eV on average, and was up to about 1 eV too narrow in ionic ones.", "The remaining notes are on the crystal's structure and ground state.", "The gap in r²SCAN+rVV10 is typically 20 to 30% too narrow, by our tests."], "values": {"refractive_index_at_long_wavelengths": 2.29, "electronic_permittivity": 5.26, "refractive_index_at_589_nm": 2.5, "refractive_index_at_589_nm_by_polarisation": {"at 14° from c": 2.44, "along b": 2.49, "at 30° from a": 2.57}, "birefringence_at_long_wavelengths": 0.084, "birefringence_at_589_nm": 0.13, "abbe_number": null, "onset_of_direct_absorption_at_1_per_μm_eV": 2.83, "onset_above_band_gap_eV": 0.42, "onset_of_direct_absorption_at_10_per_μm_eV": 3.03, "direct_absorption_at_589_nm_per_μm": 0, "efficiency_of_an_ideal_solar_cell_0.5_μm_thick_by_direct_absorption_percent": 5.9}, "structure": {"cell": {"a": 6.048, "b": 7.052, "c": 8.661, "beta": 106.62}, "sites": [["K", "2e", 0.2391, 0.25, 0.4115], ["Li", "2e", 0.2159, 0.25, 0.8704], ["W", "2e", 0.6912, 0.25, 0.806], ["S", "2e", 0.8716, 0.25, 0.6175], ["S", "2e", 0.9458, 0.25, 0.0422], ["S", "4f", 0.4647, 0.0026, 0.7797]], "relaxed_in": "r²SCAN+rVV10", "starting_structure": "a calculated one from the Alexandria database"}, "ground_state": {"method": "r²SCAN+rVV10", "program": "dft", "energy_above_hull_meV_per_atom": 65, "magnetic_order": "none"}, "notes_on_the_results": {"notes": ["Every transition is moved up by 0.59 eV, which makes the least direct gap 2.51 eV, as in HSE06. The band gap in HSE06 is 2.42 eV, and without phonons nothing is absorbed between the two.", "The transition across r²SCAN+rVV10's least direct gap, at Γ, is forbidden or nearly so: its Kane energy 2|p|²/m is under 0.01 eV. The first transition at that point whose mean Kane energy is 1 eV or more lies 1.36 eV higher.", "Direct absorption that is under 1 per μm, but can still matter in a thick piece, begins at the least direct gap of 2.51 eV.", "Some polarisation reaches 1 per μm at 2.82 eV, and at 3.01 eV all of them do, a spread of 0.19 eV. The first polarisation lies at 47° from a and the last at 23° from c, 82° apart.", "Up to 10 eV, the mean ε₂, smoothed by 0.1 eV, has peaks of 7.0 at 3.7 eV, 6.5 at 4.7 eV, 4.1 at 6.0 eV and 5.6 at 7.5 eV.", "The mean index rises by 0.2252 from 656 to 486 nm, for an Abbe number of 6.7, which doesn't count, since the crystal absorbs at or near those wavelengths.", "Sunlight (AM1.5G) offers 7.3 mA/cm² above the band gap of 2.42 eV, of which a film 500 nm thick on a mirror, with no reflection at its front, absorbs 3.0 by direct transitions. With only the radiative loss of a perfect absorber with that gap, a film's efficiency would be 5.9%."]}, "run_times": {"this_property": ["HSE06 single point with band energies (14 atoms, 24 k-points, bands at 3 k-points): 11 s on 16 vCPUs (Intel Xeon).", "r²SCAN+rVV10 single point with independent-particle optics (14 atoms, 48 k-points, 24-point k-mesh for the optics, 125 bands, k·p interpolation between the k-points): 1.7 min on 4 vCPUs (Intel Xeon).", "r²SCAN+rVV10 single point with independent-particle optics (14 atoms, 48 k-points, 1 k-point for the optics, 35 empty bands): 41 s on 4 vCPUs (Intel Xeon).", "Together these used 12 vCPU-minutes."]}}